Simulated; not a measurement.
{"formula": "Ag5TeO6", "space_group": "C2/m", "property": "Bader charges", "method": {"name": "r²SCAN, with Bader's analysis of the density", "program": "our DFT code", "known_error": "In our tests on over 100 crystals, our DFT code's and VASP's mean charges of an element differed by 0.01 e in the median, and by about 0.3 e at most, in perchlorates, where our DFT code's match a calculation with all the electrons."}, "notes": ["Sites are numbered by element in the order of the structure's list, and are given only where an element's atoms differ by 0.05 e or more.", "A Bader charge is not an oxidation state: in a salt it's usually smaller, and in an alloy it also counts how the atoms share the space.", "Our own script averages the atoms' charges, and gives any maximum of the density on a bond between two like atoms of a non-metal or metalloid to those atoms.", "Electrons between the atoms, as in an electride, count as an atom's unless the density has a maximum there.", "The values leave out spin–orbit coupling."], "caution": "The crystal's structure or ground state is in some doubt; see the notes after the results.", "structure": {"cell": {"a": 6.084, "b": 10.015, "c": 5.943, "beta": 116.1}, "sites": [["Ag", "2a", 0, 0, 0], ["Ag", "4g", 0, 0.3286, 0], ["Ag", "4h", 0, 0.1709, 0.5], ["Te", "2d", 0, 0.5, 0.5], ["O", "4i", 0.2912, 0, 0.67], ["O", "8j", 0.2065, 0.3627, 0.7317]], "relaxed_in": "r²SCAN", "starting_structure": "a calculated one from the Alexandria database"}, "values": {"mean_charges_e": {"Ag": 0.71, "Te": 3.28, "O": -1.14}, "charges_of_unlike_sites_e": {"Ag1": 0.78, "Ag2": 0.68, "Ag3": 0.72}, "mean_basin_volumes_Å3": {"Ag": 17.1, "Te": 8.8, "O": 11.4}}, "ground_state": {"method": "r²SCAN", "program": "our DFT code", "energy_above_hull_meV_per_atom": 12, "magnetic_order": "none"}, "notes_on_the_results": {"notes": ["The remaining notes are on the crystal's structure and ground state.", "Another structure of this formula, one built by analogy with a form of Ag₅IO₆, in space group R-3c, lies 6 meV per atom below the crystal.", "By the formula's charges, there are holes on its Ag or its anions, which r²SCAN may spread too far. So the real crystal may have moments or a gap, as most other salts with such holes do in our calculations."]}, "run_times": {"this_property": ["Our DFT code, r²SCAN single point with Bader charges (12 atoms, 576 k-points): 19 s on 16 vCPUs (AMD EPYC)."]}}